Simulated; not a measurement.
{"formula": "BaS3O9", "space_group": "P2_1", "property": "orbital make-up of the electronic states", "method": {"name": "r²SCAN, with Löwdin's projections of the states", "program": "our DFT code", "known_error": "In our tests on 61 crystals, our DFT code and VASP agreed within 0.05 eV on a centre and 1 point on a share nine times in ten, but another choice of orbitals often changes a share by 10 to 60% of itself, and typically moves a centre by 0.1 eV, or by 0.3 for an early metal's d and 0.7 for a metal's p."}, "notes": ["Our DFT code projects the states on free atoms' orbitals, made orthogonal by Löwdin's method, and our own script averages over energy, so counts and shares are approximate.", "A shell's centre is the mean energy of the middle 80% of its filled states, over all its element's atoms, and its marks are the means around their 10% and 90% points. Its count includes its share of the bonds, so a formally empty shell has one too.", "What a shell has below the lowest energy that is counted, as in the 2s bands of N, O and F, is left out, so its count can be short.", "Energies are from the valence-band top, and states are counted down to −12 eV, or −17 for Ba 5p. A shell may have gaps between its marks, so its centre is a mean and needn't be a level. Weight in a distant band can pull a mark far out, and the centre too.", "The shares of the highest filled and the lowest empty state are means over any states that are degenerate with them. Those within 0.3 eV can differ, since a flatter band nearby can outweigh that state.", "The rest of the states lies in shells that aren't named, such as most elements' outer s, or in no orbital, as between the atoms. Most metals' empty p shells aren't projected on, so their neighbours' counts and shares take in part of that weight.", "The empty d shell of Ba is projected on for the shares, and not for the counts.", "The d shell of Ba is wide enough to take in part of the neighbours' states, so its weight in the filled states can be too high.", "These states are calculated without spin–orbit coupling, which would split Ba 5p.", "The remaining notes are on the crystal's structure and ground state.", "The gap in r²SCAN is typically 20 to 30% too narrow, by our tests."], "caution": "The crystal's structure or ground state is in some doubt; see the notes after the results.", "structure": {"cell": {"a": 8.088, "b": 7.867, "c": 7.592, "beta": 121.82}, "sites": [["Ba", "2a", 0.2745, 0, 0.3227], ["S", "2a", 0.1066, 0.136, 0.7299], ["S", "2a", 0.2145, 0.5145, 0.2502], ["S", "2a", 0.3748, 0.5221, 0.8743], ["O", "2a", 0.0718, 0.4971, 0.3401], ["O", "2a", 0.0903, 0.5546, 0.0325], ["O", "2a", 0.0181, 0.3013, 0.7036], ["O", "2a", 0.3081, 0.6905, 0.795], ["O", "2a", 0.166, 0.0966, 0.5864], ["O", "2a", 0.2503, 0.0945, 0.944], ["O", "2a", 0.3083, 0.3498, 0.2993], ["O", "2a", 0.3533, 0.6497, 0.3688], ["O", "2a", 0.4278, 0.4149, 0.7565]], "relaxed_in": "r²SCAN", "starting_structure": "a calculated one from the Alexandria database"}, "values": {"filled_shells": {"Ba 5p": {"electrons_per_atom": 6.0, "centre_eV": -10.2, "lower_mark_eV": -10.5, "upper_mark_eV": -8.3}, "S 3p": {"electrons_per_atom": 1.6, "centre_eV": -5.48, "lower_mark_eV": -9.1, "upper_mark_eV": -2.7}, "O 2p": {"electrons_per_atom": 4.8, "centre_eV": -2.85, "lower_mark_eV": -6.8, "upper_mark_eV": -0.5}}, "shares_within_0.3_eV_of_the_valence_band_top_percent": {"O 2p": 97, "S 3p": 1, "Ba 5d": 1, "the rest": 1}, "shares_within_0.3_eV_of_the_conduction_band_bottom_percent": {"S 3p": 53, "O 2p": 42, "Ba 5d": 1, "the rest": 4}, "shares_of_the_highest_filled_state_percent": {"O 2p": 98, "S 3p": 1, "the rest": 1}, "shares_of_the_lowest_empty_state_percent": {"S 3p": 53, "O 2p": 42, "Ba 5d": 2, "the rest": 4}}, "ground_state": {"method": "r²SCAN", "program": "our DFT code", "energy_above_hull_meV_per_atom": 3, "magnetic_order": "none"}, "notes_on_the_results": {"notes": ["The highest energy at which Ba 5p holds most of the states is −10.07 eV, and the next band begins 1.05 eV above that.", "The remaining notes are on the crystal's structure and ground state.", "The crystal's relaxation moved far from the starting structure."]}, "run_times": {"this_property": ["Our DFT code, r²SCAN single point with density of states, 2 runs (26 atoms, 4×4×4 k-mesh, 448-point k-mesh for the density of states): 70 s to 3.0 min each on 16 vCPUs (AMD EPYC).", "Of these, the runs added for the analysis of the shells (methods run: r²SCAN) used 49 vCPU-minutes.", "Of these, the runs added for the analysis of the band edges (methods run: r²SCAN) used 19 vCPU-minutes.", "A calculation may also rest on runs that weren't added for it."]}}